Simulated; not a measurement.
{"subject": "Si₃Ge with Te on 2.08% of the Ge sites (2.5×10²⁰ cm⁻³)", "series": ["Dopants on 2.08% of the Ge sites of Si₃Ge (2.5×10²⁰ cm⁻³)", "Te on Ge in Si₃Ge"], "host": {"name": "Si₃Ge", "space_group": "P-4m2", "conventional_vectors_ang": {"a": [0.0, -3.886, 0.0], "b": [3.886, 0.0, 0.0], "c": [0.0, 0.0, 5.493]}, "about": "Its lattice was relaxed beforehand in our DFT code, with r²SCAN. It's an ordered model of an alloy whose real crystals are usually disordered.", "conduction_edge_at": "M", "valence_edge_at": "Γ"}, "cell": {"about": "One neutral dopant in a periodic cell with the undoped lattice, so the dopants form an ordered array, all of them substitutional, with no pairs, clusters or compensating defects. It doesn't show whether so much can be dissolved, or how much of it would be active in a real sample. In particular, one neutral dopant can't form a negative DX centre by taking another's electron.", "formula": "Ge47Si144Te", "nearest_dopants_apart_ang": 15.5, "vectors_ang": [[15.542, 0.0, 0.0], [0.0, 15.542, 0.0], [0.0, 0.0, 16.478]]}, "structure": {"method": "r²SCAN in VASP 6.6.1 (our patched build), on a k-mesh of 3×3×3, through Γ, with our own optimiser. PBEsol first relaxed 6 starts with no symmetry in a cell of 64 atoms: the dopant on its site, with its neighbours moved out or in, with a bond broken in either of two ways, and shaken. r²SCAN then relaxed the lowest few there, each with the symmetry that it nearly had, and the best once more with no symmetry and a bond stretched. The lowest, and up to three others that might be lower at this concentration, were then relaxed in this cell. A form with less symmetry is taken only if it's lower by about 0.03 eV. In r²SCAN, a dopant whose valence differs from the replaced atom's began with a moment, and unless one is given lost it, or was lower without it. A hybrid's own relaxation, which wasn't run, might trap a carrier that this leaves free.", "known_error": "The search can miss a lower form for a dopant with two or more spare electrons. ", "site": "Ge site, beside 4 Si", "point_group": "-42m", "keeps_the_site's_symmetry": true, "dopant's_move_ang": 0.0, "bonds_ang": ["Si 2.666", "Si 2.666", "Si 2.666", "Si 2.666"], "the_replaced_atom's_bonds_ang": ["Si 2.396", "Si 2.396", "Si 2.396", "Si 2.396"], "atoms_near_the_dopant_ang": ["Te 0.000 0.000 0.000", "Si 0.000 2.157 1.567", "Si 2.157 0.000 -1.567", "Si 0.000 -2.157 1.567", "Si -2.157 0.000 -1.567", "Ge 0.000 3.924 -0.027", "Ge 0.000 -3.924 -0.027", "Ge 3.924 0.000 0.027", "Ge -3.924 0.000 0.027", "Si 1.984 1.952 2.787", "Si 1.952 1.984 -2.787", "Si 1.984 -1.952 2.787", "Si 1.952 -1.985 -2.787", "Si -1.985 1.952 2.787", "Si -1.952 1.984 -2.787", "Si -1.985 -1.952 2.787", "Si -1.952 -1.985 -2.787"]}, "lattice_strain": {"no_result": "It's left out, as this cell's k-mesh is too coarse. "}, "bands": {"method": "Each method is a self-consistent run in VASP 6.6.1 (our patched build) on the structure above, with a Gaussian smearing of 0.08 eV and no spin–orbit coupling. Our own script unfolds its orbitals by projecting them on the host's Bloch states. A doped cell's band edge is where most of the weight of the host's edge state has gone, so the dopant's own states may lie in the gap beyond it. Where the dopant splits degenerate states, an edge or valley is the mean of those that fold onto one k-point of the cell. Changes are from the same cell with no dopant, and an edge's own shift is against the mean potential at the cores of the host's atoms beyond the dopant's neighbours. A share on an atom is that of the weight within all the atoms' spheres. Carriers count as free where over half of their orbital (or 35%, if that gives a whole number of them) lies on the host's few states nearest the edge, or nearly all on its nearest dozen, and the edge itself holds some. Two filled orbitals that share one such state evenly count as one. The plane waves reach 330 eV, with the PAW files Ge_GW, Si_GW and Te_GW. The undoped host's Fermi surface for that many carriers comes from fine k-meshes of its primitive cell, in the same method, at 0 K, and gives the rigid bands' values. The unfolded band's shift and slope at 2 pairs of k-points then give the values with the dopant, and those with the same carriers in a uniform background in its place. Those points lie away from the array's Bragg planes, on HSE06's surface for the nearest of 0.5, 1, 2 or 3 carriers in the cell. An ordered array also slows an orbital just by mixing in the host's states that it folds nearby, as a random alloy wouldn't. So the slope is divided by that which the same mixture of up to 14 of the nearest would have in the rigid bands. The Fermi level and the edges keep the array's repulsion between those states, except among nearly level ones, whose mean is taken. The optical mass is ne²/ε₀ωp², with ωp unscreened, so a measured plasma edge lies lower by about √ε∞. It has no enhancement by phonons. None of these functionals has the carriers' dynamical screening, which narrows a real doped crystal's gap, and only the hybrid has part of their exchange.", "known_error": "The masses missed our check against measured plasma energies: for 10 pairs of host and dopant, HSE06's median error was 32%, and the meta-GGAs' 19 to 34%. In HSE06, Mo in In₂O₃ got no mass, and counts as a miss. P in Ge was within 1%, Sn in In₂O₃ about 10% too light, C in GaAs 45% too heavy, and Nb in SrTiO₃ 65% too light. Two labs' masses for Al in ZnO themselves differ by a factor of 1.8. The rise of the absorption edge, or of the Fermi level over the valence edge, missed our check: for 10 donors in oxides and GaN, HSE06's was always above the measured one, by a median of 0.24 eV, or 82%, and the meta-GGAs' by 0.23 to 0.29 eV. It had the right order in 39 of the 41 pairs of one lab's samples that differ by over 0.05 eV. The gap's narrowing by carriers missed our check: for Si in β-Ga₂O₃ and Zn in GaAs, HSE06 gave only about 12% of that inferred from measurements, and the meta-GGAs about 5%. Which of a dopant's carriers are bound, and its own levels, weren't checked against measurements, and one dopant in a cell can't be a mixture of charge states. Mo on 6.25% of In₂O₃'s In sites has no free electrons here in HSE06, though measured Mo-doped films have 2 to 5×10²⁰ cm⁻³. In our tests on F in ZnO and Al in Si, a cutoff of 620 eV with finer grids moved the meta-GGAs' change of gap, Fermi level and mass by at most 1%. For Al in 54 atoms of Si, a finer k-mesh moved HSE06's by 3%, 1% and under 1%. The array's shape matters. For 147 dopants in two shapes of cell, scaled to one concentration, r²SCAN's change of gap differed by a median of 0.012 eV (28% of it), and for one in ten by over 0.04 eV, or more than its own size. Between two shapes of cell, for 120 donors and acceptors in r²SCAN, the dopant's effect on the Fermi level differed by a median of 0.006 eV (2% of its depth), and for one in ten by over 0.04 eV (9%). Its effect on the mass differed by under 4% of the mass for nine in ten. ", "r²SCAN, a meta-GGA": {"k_mesh": "3×3×3, through Γ", "spin": "It was started with a moment, and lost it.", "outcome": "Each dopant gives 2 free electrons to the host's conduction band, or 5.0×10²⁰ cm⁻³.", "undoped_gap_eV": 0.553, "gap_change_eV": -0.148, "conduction_edge": {"shift_eV": -0.171, "weight_kept_percent": 80, "on_the_dopant_percent": 6.8, "split_between": [{"shift_eV": -0.171, "weight_percent": 80}, {"shift_eV": 0.211, "weight_percent": 14}]}, "valence_edge": {"shift_eV": -0.023, "weight_kept_percent": 98, "on_the_dopant_percent": 0.5}, "next_valleys": [{"band": "conduction", "at": "0.33 of the way from Γ to Z", "from_the_edge_when_undoped_eV": 0.189, "change_eV": 0.081}], "free_electrons": {"with_the_dopant": {"fermi_level_above_the_conduction_edge_eV": 0.303, "fermi_level_above_the_valence_edge_eV": 0.708, "optical_mass_in_electron_masses": 0.473, "unscreened_plasma_energy_eV": 1.21}, "undoped_in_a_uniform_background": {"gap_change_eV": 0.0, "fermi_level_above_the_conduction_edge_eV": 0.335, "optical_mass_in_electron_masses": 0.431, "unscreened_plasma_energy_eV": 1.27}, "undoped_with_rigid_bands": {"fermi_level_above_the_conduction_edge_eV": 0.337, "optical_mass_in_electron_masses": 0.43, "optical_mass_by_axis": {"across c": 0.458, "along c": 0.384}, "unscreened_plasma_energy_eV": 1.27, "states_at_the_fermi_level_per_eV_cm3": 3.5e+21}, "rigid_bands'_change_with_spin_orbit_coupling": {"fermi_level's_depth_eV": -0.001, "optical_mass_percent": 0}}, "band_at_the_fermi_surface": {"slope_over_the_undoped_band's": 0.91, "at_each_pair_of_k_points": [0.93, 0.89], "with_only_the_seven_nearest_put_down_to_the_array": 0.73, "with_the_array's_own_slowing": 0.65, "weight_kept_percent": 53, "on_the_dopant_percent": 9.7, "mostly_in_its_shell": "s", "on_the_replaced_atom_when_undoped_percent": 0.9}, "notes": ["The dopant's effect on the Fermi level's depth is uncertain. Against the uniform background it's -0.03 eV by the sampled k-points, but +0.03 eV by the two cells' own k-meshes, of a depth of 0.30 eV.", "The mass with the dopant is rough, and may change much with the cell, since the band keeps only 53% of its weight at the sampled k-points."]}, "TASK, a meta-GGA made for band gaps": {"k_mesh": "3×3×3, through Γ", "spin": "It was started with a moment, and lost it.", "outcome": "The dopant mixes so strongly with the host's conduction band that its electrons are neither clearly free nor clearly bound, so they are given no number, Fermi level or mass.", "undoped_gap_eV": 0.756, "conduction_edge": {"note": "It isn't well defined, since the dopant spreads its weight over levels that lie well apart.", "split_between": [{"shift_eV": -0.213, "weight_percent": 79}, {"shift_eV": 0.248, "weight_percent": 13}]}, "valence_edge": {"shift_eV": -0.026, "weight_kept_percent": 98, "on_the_dopant_percent": 0.6}, "gap_between_the_cell's_filled_and_empty_bands_at_the_k_points_run_eV": 0.07, "next_valleys": [{"band": "conduction", "at": "0.33 of the way from Γ to Z", "from_the_edge_when_undoped_eV": 0.254, "change_eV": null}]}, "LAK, a meta-GGA made for gaps and bonding": {"k_mesh": "3×3×3, through Γ", "spin": "It was started with a moment, and lost it.", "outcome": "The dopant mixes so strongly with the host's conduction band that its electrons are neither clearly free nor clearly bound, so they are given no number, Fermi level or mass.", "undoped_gap_eV": 0.929, "conduction_edge": {"note": "It isn't well defined, since the dopant spreads its weight over levels that lie well apart.", "split_between": [{"shift_eV": -0.203, "weight_percent": 73}, {"shift_eV": 0.172, "weight_percent": 18}]}, "valence_edge": {"shift_eV": -0.022, "weight_kept_percent": 98, "on_the_dopant_percent": 0.5}, "next_valleys": [{"band": "conduction", "at": "0.33 of the way from Γ to Z", "from_the_edge_when_undoped_eV": 0.156, "change_eV": null}]}, "no_result": {"HSE06": "It wasn't run in this cell."}}, "run_times": ["PBEsol relaxation of a doped cell in VASP, 6 runs (64 atoms): 181 to 479 s each on 8 vCPUs (AMD EPYC, Intel Xeon).", "r²SCAN relaxation of a doped cell in VASP, 2 runs (64 atoms): 703 to 1,047 s each on 16 vCPUs (AMD EPYC).", "r²SCAN relaxation of a doped cell in VASP, 3 runs (64 to 192 atoms): 934 to 2,178 s each on 32 vCPUs (AMD EPYC, Intel Xeon).", "r²SCAN bands of the doped cell in VASP, 2 runs (192 atoms): 1,630 to 4,462 s each on 32 vCPUs (AMD EPYC, Intel Xeon).", "r²SCAN bands of the undoped cell in VASP (192 atoms): 1,742 s on 32 vCPUs (Intel Xeon).", "r²SCAN bands of the undoped cell with carriers in a uniform background in VASP (192 atoms): 1,952 s on 32 vCPUs (AMD EPYC).", "TASK bands of the doped cell in VASP (192 atoms): 3,200 s on 32 vCPUs (AMD EPYC).", "TASK bands of the undoped cell in VASP (192 atoms): 1,748 s on 32 vCPUs (AMD EPYC).", "TASK bands of the undoped cell with carriers in a uniform background in VASP (192 atoms): 1,614 s on 32 vCPUs (AMD EPYC).", "LAK bands of the doped cell in VASP (192 atoms): 4,793 s on 32 vCPUs (AMD EPYC).", "LAK bands of the undoped cell in VASP (192 atoms): 1,821 s on 32 vCPUs (Intel Xeon).", "LAK bands of the undoped cell with carriers in a uniform background in VASP (192 atoms): 2,057 s on 32 vCPUs (AMD EPYC).", "r²SCAN stress of the doped cell in VASP (192 atoms): 4,305 s on 32 vCPUs (AMD EPYC).", "r²SCAN stress of the undoped cell in VASP (192 atoms): 2,603 s on 32 vCPUs (AMD EPYC)."]}